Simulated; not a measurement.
{"formula": "Cr2FePt9", "space_group": "P4/mmm", "property": "magnetic moments under pressure", "method": {"name": "r²SCAN, from cells of slightly less and more volume with the shape and atoms relaxed, at 0 K", "program": "dft", "known_error": "In our tests of r²SCAN on three strongly magnetic metals, the net moment's fall with pressure was within 12% of the measured one in two of them, but three times too small in YFe₂, and in 29 crystals whose d ln m/d ln V was 1 or more, another meta-GGA found no magnetic order in half, and typically differed by a factor of two in the rest."}, "notes": ["The values leave out spin–orbit coupling.", "The remaining notes are on the crystal's structure and ground state.", "r²SCAN can give a metal moments that are too large, or that the real one lacks, and can choose the wrong order."], "values": {"log_moment_slope_with_log_volume": 0.57, "hydrostatic_bulk_modulus_GPa": 243}, "structure": {"cell": {"a": 3.893, "c": 11.693}, "sites": [["Cr", "2g", 0, 0, 0.3358], ["Fe", "1a", 0, 0, 0], ["Pt", "1c", 0.5, 0.5, 0], ["Pt", "2e", 0, 0.5, 0.5], ["Pt", "2h", 0.5, 0.5, 0.3321], ["Pt", "4i", 0, 0.5, 0.1646]], "relaxed_in": "r²SCAN", "starting_structure": "a calculated one from the Alexandria database"}, "ground_state": {"method": "r²SCAN", "program": "dft", "energy_above_hull_meV_per_atom": 0, "magnetic_order": "ferromagnetic"}, "notes_on_the_results": {"notes": ["With 2% less and more volume (steps of 0.02 in ln V), and the shape and atoms relaxed, in the same magnetic order, the pressure changes by +5.12 and −4.60 GPa, which is a bulk modulus of 243 GPa. Each 1% of volume changes a by 0.34% and c by 0.32%.", "The integral of the spin density's size, which is 1.03 μB per atom, changes by −1.15% when squeezed and by +1.12% when stretched, so d ln m/d ln V is 0.57. The net moment changes by −0.103 and +0.102 μB per formula unit."]}, "run_times": {"this_property": ["r²SCAN relaxation in a fixed cell, 5 runs (12 atoms, 486 k-points, spin-polarised): from 25 s to 63 s (both of those: 4 steps) on 16 vCPUs, summing to 3.4 min."]}}